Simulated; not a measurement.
{"formula": "Pm2MnCl8", "space_group": "C2/m", "property": "refractive index and optical absorption", "method": {"name": "r²SCAN+U+rVV10 by independent particles, moved to HSE06's gap, without excitons, local fields, phonons or spin–orbit coupling", "program": "our DFT code", "known_error": "We have no test on magnets or with 4f electrons held in the core, and in our tests on 54 other crystals with direct gaps over 1.2 eV, it missed the refractive index measured below the gap by 3% on average."}, "notes": ["The onsets share the error of HSE06's gap. We have no test on such salts of divalent manganese, and in our tests on ten ionic halides without moments, to which it gave 4 to 6 eV, HSE06 was 1.1 to 2.6 eV narrower than the measured band gap.", "The remaining notes are on the crystal's structure and ground state.", "Pm is calculated as trivalent, with its 4f electrons held in the core, so their moment and levels are left out. Its PAW file is pslibrary's, regenerated with an added f projector that was set by agreement with VASP.", "In our tests on five chlorides and bromides, the gap in r²SCAN with a U was up to 1.5 eV too narrow.", "r²SCAN+U+rVV10 can choose the wrong magnetic order, or give one to a crystal that really has none."], "caution": "The crystal's structure or ground state is in some doubt; see the notes after the results.", "values": {"refractive_index_at_long_wavelengths": 1.87, "electronic_permittivity": 3.49, "refractive_index_at_589_nm": 1.9, "refractive_index_at_589_nm_by_polarisation": {"at 28° from c": 1.85, "at 33° from a": 1.91, "along b": 1.95}, "birefringence_at_long_wavelengths": 0.087, "birefringence_at_589_nm": 0.094, "abbe_number": 36, "onset_of_direct_absorption_at_1_per_μm_eV": 5.34, "onset_above_band_gap_eV": 1.08, "onset_of_direct_absorption_at_10_per_μm_eV": 5.89, "direct_absorption_at_589_nm_per_μm": 0, "efficiency_of_an_ideal_solar_cell_0.5_μm_thick_by_direct_absorption_percent": 0.0}, "structure": {"cell": {"a": 19.834, "b": 3.892, "c": 7.216, "beta": 94.43}, "sites": [["Pm", "4i", 0.3438, 0, 0.6758], ["Mn", "2a", 0, 0, 0], ["Cl", "4i", 0.1056, 0, 0.5329], ["Cl", "4i", 0.129, 0, 0.0334], ["Cl", "4i", 0.2609, 0, 0.3132], ["Cl", "4i", 0.4892, 0, 0.7698]], "relaxed_in": "r²SCAN+U+rVV10 (U = 1.7 eV on Mn)", "starting_structure": "a calculated one from the Alexandria database"}, "ground_state": {"method": "r²SCAN+U+rVV10", "program": "our DFT code", "energy_above_hull_meV_per_atom": 39, "magnetic_order_without_4f_moments": "ferromagnetic", "kind_of_order_is_decided_in_this_method": false}, "notes_on_the_results": {"notes": ["Every transition is moved up by 0.83 eV, which makes the least direct gap 4.34 eV, as in HSE06. The band gap in HSE06 is 4.26 eV, and without a phonon or the flip of a spin nothing is absorbed between the two.", "The transition across r²SCAN+U+rVV10's least direct gap, at Γ, is weak: its Kane energy 2|p|²/m is 0.09 eV, as a mean over polarisations. The first transition at that point whose mean Kane energy is 1 eV or more lies 1.44 eV higher.", "Direct absorption that is under 1 per μm, but can still matter in a thick piece, begins at the least direct gap of 4.34 eV.", "Some polarisation reaches 1 per μm at 5.18 eV, and at 5.58 eV all of them do, a spread of 0.40 eV. The first polarisation lies at 23° from a and the last along b, 90° apart.", "Up to 11 eV, the mean ε₂, smoothed by 0.1 eV, has a peak of 6.5 at 8.4 eV.", "In a magnet one shift for all transitions is crude, and those within an ion's own shell, which colour many such crystals, are missing. Local fields would lower the index and the absorption most for light polarised perpendicular to its layers. In our tests on four layered semiconductors, that index less the one within the layers was 0.2 to 0.6 too high, so a large birefringence may be half the real one, and a small one many times too small or of the wrong sign. The 4f electrons of Pm are held in the core, so every transition from or to them is missing, and the real crystal can absorb light below these onsets.", "The remaining notes are on the crystal's structure and ground state.", "The magnetic order is undecided, since the lowest states are too close to rank with confidence."]}, "run_times": {"this_property": ["Our DFT code, HSE06 single point with band energies (11 atoms, 25 k-points, bands at 5 k-points, spin-polarised): 94 s on 16 vCPUs (AMD EPYC).", "Our DFT code, r²SCAN+U+rVV10 single point with independent-particle optics (11 atoms, 150 k-points, 75-point k-mesh for the optics, 115 bands, k·p interpolation between the k-points, spin-polarised): 75 s on 16 vCPUs (Intel Xeon).", "Our DFT code, r²SCAN+U+rVV10 single point with independent-particle optics (11 atoms, 150 k-points, 1 k-point for the optics, 41 empty bands, spin-polarised): 20 s on 16 vCPUs (AMD EPYC).", "Together these used 50 vCPU-minutes."]}}